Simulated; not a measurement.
{"material": "amorphous SiO₂/largely crystalline HfO₂ with an oxide layer of 75% Pb and 25% Sc", "family": "dipole layers between amorphous silica and largely crystalline hafnia", "design": {"dopant": "Sc", "codopant": "Pb", "share": 75}, "added_cations_1e14_per_cm2": {"Pb": 5.44, "Sc": 1.81}, "method": "Learned potentials made this structure. NEP89 quenched the two films, and PET-MAD relaxed them, and then, with every mass set to 25 u, melted the middle of the stack at 5000 K, held it at 3200 K for 4.5 ps, cooled it to 1400 K in 9 ps and then to 100 K, and relaxed it. r²SCAN at 500 eV (PAW, Γ point, dipole correction) then relaxed it for up to 12 steps, towards 0.12 eV/Å. Atoms tagged 0 stayed where the potentials put them, and those tagged 2 moved as one body. The undoped stacks' and crystalline oxides' values were calculated beforehand in the DFT code, with the same PAW files. A threshold shift is the vacuum step of a blank, which is the same stack with a layer of HfO₂, less this stack's.", "check_against_measurements": "This method missed its check: for six elements, differences between mean shifts were 0.32 V off, where 0.25 was allowed and predicting no change gives 0.44. That supports a large change's direction, and not its size. The other quantities are unchecked. No measured shift was compared for Pb. Measured with Sc alone, in other stacks: −0.05 V for a whole film of its oxide, with fixed charge taken out (Adachi et al., ECS Transactions 11(4), 157, 2007).", "limits": "There is no silicon channel, gate metal or fixed charge, and the layer was put at the interface by hand. The potentials have no explicit long-range electrostatics. PET-MAD's energies favour large dipoles more than r²SCAN's do, so it probably exaggerates differences between layers. The slab's free faces can set its gap. The melt's height is fixed by an assumed volume for each oxide, which the added thickness mostly repeats.", "note": "This is one small glass. Its step scatters from glass to glass by 0.6 to 1.2 V, depending on the layer, so only the mean of many is a prediction. A state's shares are as the DFT code divides it among the atoms, and another division would give other shares.", "zero_of_the_shifts": "The blank only adds HfO₂ to HfO₂, which should shift nothing, yet its vacuum step lies 0.26 ± 0.05 V from that of the stack with no layer, for an unknown cause. So the zero of these shifts is unsure by about that much, and those from the blank were mostly more negative than the measured ones.", "threshold_shift_of_all_cells_V": {"mean": -0.781, "standard_error": 0.069, "cells": 127, "mean_from_the_stack_with_no_layer": -0.507}, "r2SCAN": {"vacuum_step_hafnia_less_silica_eV": -1.001, "slab_gap_eV": 3.482, "highest_filled_state_shares": {"O": 0.77, "Si": 0.01, "Hf": 0.01, "Pb": 0.2, "Sc": 0.01}, "lowest_empty_state_shares": {"O": 0.44, "Si": 0.03, "Hf": 0.02, "Pb": 0.49, "Sc": 0.02}, "threshold_shift_V": -0.543, "largest_force_left_eV_per_angstrom": 0.115, "dopants": {"Pb": {"effective_coordination_number": 3.69, "oxygen_bond_angstrom": 2.37, "share_of_its_oxygens_on_Si": 0.67, "share_of_its_oxygens_on_Hf": 0.44}, "Sc": {"effective_coordination_number": 4.28, "oxygen_bond_angstrom": 2.039, "share_of_its_oxygens_on_Si": 0.67, "share_of_its_oxygens_on_Hf": 0.33}}, "Si_O_Si_bridges": 39, "oxygens_on_one_Si": 18, "O_O_bonds": 0}, "structure_from_the_learned_potentials": {"cell_angstrom": [10.5, 10.5, 29.0], "elements": "O Si Si Si O O O Si O O O O O O O Si O O Si Si O O Si O O Si O O Si O Si O Si O Si O O O Si O O O O O Si Si O O O Si O O O O Si O O Si O O O O O Si O Si O Si Si Si O O O O O Hf O Hf O O Hf Hf Hf Hf Hf O O O Hf O O O O Hf O Hf O O O O O O O O O O O O O Hf O Hf Hf O Hf Hf O O O O Hf Hf O O O Hf O O Hf O Hf Hf Hf O O O Hf O O O O Hf O O O Pb Pb Pb O O Pb O Pb O Pb O Sc Sc O O O", "tags": "11101010011010101100010010001110100001111110111101101010100001010011101011112111111121212122222122121222122212212221111121112221112222112212212111111111111111111", "positions_angstrom": [[3.338, 5.536, 18.274], [7.578, 9.342, 10.114], [3.844, 8.012, 14.252], [6.634, 8.382, 7.268], [9.826, 7.115, 14.126], [3.826, 2.789, 8.583], [7.946, 0.382, 10.451], [9.465, 2.589, 8.036], [0.504, 2.255, 7.572], [7.928, 6.548, 15.862], [2.148, 0.181, 12.436], [0.215, 10.23, 7.53], [9.054, 8.634, 10.153], [9.564, 5.928, 5.848], [6.675, 8.866, 11.378], [0.152, 10.073, 5.894], [1.846, 5.596, 12.22], [7.563, 4.558, 11.287], [8.408, 1.641, 5.599], [4.251, 2.934, 7.043], [5.741, 6.997, 7.27], [2.289, 7.601, 13.965], [5.97, 5.375, 7.191], [7.142, 5.053, 6.127], [7.284, 7.01, 13.201], [5.689, 0.572, 5.861], [8.088, 7.968, 6.725], [10.138, 7.206, 8.159], [1.516, 1.025, 11.218], [0.175, 6.569, 10.554], [6.937, 5.434, 10.078], [8.391, 1.663, 7.234], [3.11, 3.44, 9.941], [6.766, 9.087, 8.71], [2.854, 0.858, 5.907], [1.548, 0.157, 5.235], [4.211, 0.313, 5.191], [1.355, 0.481, 9.696], [9.522, 7.171, 9.62], [5.213, 1.561, 16.523], [4.294, 4.134, 10.734], [1.337, 8.698, 17.015], [1.803, 4.478, 9.774], [4.683, 4.481, 6.744], [0.501, 9.98, 16.587], [6.597, 2.383, 16.578], [5.916, 6.428, 10.912], [9.338, 2.377, 9.61], [3.076, 2.492, 5.982], [8.261, 7.413, 14.499], [9.844, 10.198, 17.791], [6.43, 4.784, 8.627], [8.158, 6.346, 9.55], [9.149, 4.119, 7.639], [8.758, 3.981, 12.254], [2.651, 0.53, 7.517], [10.402, 1.033, 11.624], [9.586, 7.378, 6.626], [9.504, 0.503, 5.2], [8.792, 3.213, 5.2], [6.974, 1.133, 5.01], [2.416, 2.354, 10.988], [6.045, 9.573, 6.355], [6.17, 7.514, 12.124], [5.433, 1.809, 6.898], [8.686, 4.574, 6.146], [10.197, 4.223, 11.514], [9.009, 1.5, 10.917], [0.919, 5.169, 10.98], [1.196, 0.878, 8.151], [8.375, 2.385, 12.11], [10.424, 8.464, 5.728], [8.358, 2.616, 20.221], [6.667, 0.17, 18.391], [1.378, 0.881, 16.62], [8.292, 6.495, 18.518], [10.186, 1.289, 22.174], [3.005, 4.195, 19.847], [6.631, 7.911, 18.332], [9.218, 4.805, 17.702], [4.929, 1.334, 18.725], [10.071, 3.983, 19.686], [10.196, 9.023, 19.775], [6.728, 9.285, 19.907], [6.686, 5.068, 23.563], [1.439, 2.763, 20.313], [4.938, 9.02, 23.927], [5.056, 2.623, 20.298], [4.938, 7.652, 22.457], [4.869, 5.159, 20.262], [3.182, 3.818, 21.977], [6.686, 6.536, 22.168], [10.19, 3.818, 21.98], [10.186, 5.067, 23.566], [3.184, 1.289, 22.172], [8.497, 1.24, 18.574], [4.933, 3.771, 23.928], [1.439, 9.017, 23.929], [3.995, 9.578, 14.653], [10.185, 6.537, 22.173], [5.004, 7.915, 20.398], [1.438, 3.77, 23.94], [1.435, 0.96, 23.99], [8.436, 0.963, 23.988], [10.235, 2.37, 18.407], [8.433, 6.215, 23.986], [6.693, 3.816, 21.98], [4.937, 0.961, 23.982], [8.415, 5.199, 20.092], [4.937, 2.402, 22.456], [6.694, 9.065, 21.974], [1.626, 1.49, 18.588], [1.436, 7.652, 22.454], [1.435, 6.214, 23.987], [8.437, 7.654, 22.455], [1.618, 6.907, 18.014], [3.223, 2.79, 18.406], [1.498, 5.95, 16.308], [4.949, 10.386, 20.186], [1.489, 7.943, 20.249], [10.186, 10.314, 23.56], [3.15, 9.318, 19.855], [1.28, 10.435, 19.831], [7.994, 1.501, 16.426], [3.188, 6.538, 22.172], [6.689, 10.317, 23.559], [10.188, 9.066, 21.973], [8.376, 7.867, 20.273], [6.641, 4.035, 19.887], [10.104, 7.419, 18.455], [1.436, 2.405, 22.463], [8.438, 2.406, 22.461], [3.185, 10.313, 23.559], [8.441, 3.772, 23.938], [0.001, 9.965, 15.018], [1.187, 5.189, 19.454], [3.185, 5.066, 23.564], [6.69, 1.288, 22.169], [8.58, 10.364, 20.03], [4.938, 6.214, 23.99], [8.44, 9.02, 23.93], [4.958, 6.63, 18.87], [3.186, 9.065, 21.972], [3.298, 0.243, 18.366], [7.789, 8.947, 14.854], [0.606, 8.798, 12.934], [2.928, 1.023, 14.603], [4.026, 4.972, 12.684], [8.916, 4.356, 13.818], [6.495, 5.382, 18.318], [8.602, 0.511, 14.407], [2.418, 4.294, 14.4], [3.842, 4.788, 16.056], [6.73, 2.702, 18.228], [5.837, 9.111, 16.292], [3.448, 7.992, 18.367], [8.436, 4.652, 15.79], [1.181, 5.85, 14.351], [4.726, 7.743, 12.846], [6.714, 3.7, 15.698], [4.51, 7.12, 15.439]]}, "structure_after_r2SCAN": {"cell_angstrom": [10.5, 10.5, 29.0], "elements": "O Si Si Si O O O Si O O O O O O O Si O O Si Si O O Si O O Si O O Si O Si O Si O Si O O O Si O O O O O Si Si O O O Si O O O O Si O O Si O O O O O Si O Si O Si Si Si O O O O O Hf O Hf O O Hf Hf Hf Hf Hf O O O Hf O O O O Hf O Hf O O O O O O O O O O O O O Hf O Hf Hf O Hf Hf O O O O Hf Hf O O O Hf O O Hf O Hf Hf Hf O O O Hf O O O O Hf O O O Pb Pb Pb O O Pb O Pb O Pb O Sc Sc O O O", "tags": "11101010011010101100010010001110100001111110111101101010100001010011101011112111111121212122222122121222122212212221111121112221112222112212212111111111111111111", "positions_angstrom": [[3.251, 5.482, 17.934], [7.563, 9.331, 10.122], [3.801, 7.866, 14.215], [6.634, 8.382, 7.268], [9.85, 7.06, 13.855], [3.826, 2.789, 8.583], [7.937, 0.364, 10.486], [9.465, 2.589, 8.036], [0.504, 2.255, 7.572], [8.023, 6.472, 15.69], [2.202, 0.153, 12.327], [0.215, 10.23, 7.53], [9.041, 8.628, 10.155], [9.564, 5.928, 5.848], [6.664, 8.842, 11.38], [0.152, 10.073, 5.894], [1.856, 5.534, 12.092], [7.545, 4.534, 11.246], [8.408, 1.641, 5.599], [4.251, 2.934, 7.043], [5.741, 6.997, 7.27], [2.292, 7.363, 13.887], [5.97, 5.375, 7.191], [7.142, 5.053, 6.127], [7.281, 6.881, 13.081], [5.689, 0.572, 5.861], [8.088, 7.968, 6.725], [10.138, 7.206, 8.159], [1.521, 1.036, 11.189], [0.196, 6.585, 10.516], [6.935, 5.435, 10.053], [8.391, 1.663, 7.234], [3.096, 3.458, 9.904], [6.766, 9.087, 8.71], [2.854, 0.858, 5.907], [1.548, 0.157, 5.235], [4.211, 0.313, 5.191], [1.344, 0.473, 9.682], [9.515, 7.175, 9.612], [5.158, 1.463, 16.128], [4.291, 4.143, 10.681], [1.278, 8.611, 16.681], [1.81, 4.49, 9.638], [4.683, 4.481, 6.744], [0.451, 9.884, 16.223], [6.53, 2.302, 16.172], [5.898, 6.425, 10.834], [9.329, 2.346, 9.595], [3.076, 2.492, 5.982], [8.315, 7.327, 14.308], [9.771, 10.108, 17.397], [6.43, 4.784, 8.627], [8.168, 6.332, 9.535], [9.149, 4.119, 7.639], [8.797, 3.988, 12.144], [2.651, 0.53, 7.517], [10.41, 1.029, 11.611], [9.586, 7.378, 6.626], [9.504, 0.503, 5.2], [8.792, 3.213, 5.2], [6.974, 1.133, 5.01], [2.368, 2.397, 10.949], [6.045, 9.573, 6.355], [6.147, 7.464, 12.074], [5.433, 1.809, 6.898], [8.686, 4.574, 6.146], [10.192, 4.212, 11.333], [9.014, 1.483, 10.904], [0.93, 5.159, 10.851], [1.196, 0.878, 8.151], [8.389, 2.397, 12.077], [10.424, 8.464, 5.728], [8.278, 2.54, 19.812], [6.609, 0.114, 18.009], [1.303, 0.798, 16.248], [8.235, 6.448, 18.138], [10.121, 1.205, 21.763], [2.961, 4.116, 19.466], [6.592, 7.862, 17.935], [9.189, 4.675, 17.417], [4.87, 1.265, 18.34], [9.999, 3.917, 19.296], [10.135, 8.954, 19.377], [6.67, 9.217, 19.516], [6.621, 4.984, 23.152], [1.403, 2.673, 19.914], [4.872, 8.936, 23.516], [4.962, 2.569, 19.888], [4.872, 7.568, 22.046], [4.833, 5.104, 19.834], [3.117, 3.733, 21.566], [6.621, 6.452, 21.757], [10.124, 3.733, 21.569], [10.12, 4.982, 23.154], [3.119, 1.204, 21.76], [8.446, 1.17, 18.19], [4.868, 3.686, 23.516], [1.374, 8.932, 23.518], [3.859, 9.449, 14.549], [10.12, 6.452, 21.761], [4.958, 7.83, 19.977], [1.373, 3.686, 23.528], [1.37, 0.875, 23.578], [8.371, 0.879, 23.577], [10.176, 2.276, 18.028], [8.367, 6.13, 23.575], [6.628, 3.731, 21.568], [4.872, 0.877, 23.57], [8.34, 5.135, 19.724], [4.871, 2.318, 22.045], [6.628, 8.981, 21.563], [1.56, 1.422, 18.209], [1.37, 7.567, 22.043], [1.37, 6.129, 23.576], [8.372, 7.569, 22.044], [1.555, 6.828, 17.69], [3.152, 2.751, 17.961], [1.359, 5.744, 16.067], [4.889, 10.319, 19.788], [1.43, 7.866, 19.843], [10.121, 10.229, 23.149], [3.088, 9.248, 19.452], [1.209, 10.357, 19.429], [7.952, 1.462, 16.049], [3.123, 6.453, 21.761], [6.623, 10.232, 23.148], [10.123, 8.982, 21.562], [8.307, 7.794, 19.87], [6.585, 3.984, 19.479], [10.047, 7.332, 18.086], [1.37, 2.32, 22.052], [8.373, 2.322, 22.05], [3.12, 10.229, 23.148], [8.376, 3.687, 23.527], [-0.016, 9.835, 14.656], [1.127, 5.11, 19.13], [3.12, 4.981, 23.152], [6.624, 1.203, 21.758], [8.524, 10.29, 19.638], [4.873, 6.129, 23.578], [8.374, 8.936, 23.519], [4.904, 6.574, 18.42], [3.12, 8.981, 21.561], [3.233, 0.196, 17.984], [7.833, 8.851, 14.64], [0.777, 8.614, 12.69], [2.954, 0.986, 14.425], [3.994, 4.889, 12.654], [9.082, 4.377, 13.687], [6.464, 5.311, 17.895], [8.6, 0.379, 14.074], [2.31, 4.047, 14.176], [3.704, 4.482, 15.858], [6.644, 2.646, 17.812], [5.855, 9.105, 15.98], [3.387, 7.937, 17.986], [8.37, 4.529, 15.58], [1.056, 5.636, 14.139], [4.721, 7.662, 12.812], [6.633, 3.611, 15.276], [4.517, 7.006, 15.39]]}, "run_times": ["melt and quench of 2 cells with the learned potential PET-MAD, 64 runs (161 atoms): 2,574 to 8,389 s each on 4 vCPUs (AMD EPYC, Intel Xeon).", "r²SCAN relaxation, 128 runs (161 atoms): 114 to 1,259 s each on 16 vCPUs (AMD EPYC, Intel Xeon).", "HSE06 single point, 4 runs (161 atoms): 429 to 962 s each on 16 vCPUs (AMD EPYC, Intel Xeon)."]}